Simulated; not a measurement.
{"formula": "YScAg2", "space_group": "P4/mmm", "property": "optical response and colour of a metal", "method": {"name": "r²SCAN", "program": "dft", "known_error": "In our tests on 21 metals, its reflectance near 633 nm missed the measured one by 4 percentage points in the median, but by 19 to 28 in copper, TiN and AuAl₂, and in an earlier test by 38 in VN."}, "notes": ["The spectrum is that of independent particles, without local fields or spin–orbit coupling. The free electrons' damping isn't calculated, but taken as 0.1 eV. The transitions between bands are smeared by 0.1 eV, and their lifetimes, which would smooth peaks and dips, are left out.", "A reflectance is a flat surface's at normal incidence, and the colour is that of its mirror reflection in daylight. They and ε are means over polarisations. The film is free-standing and has that mean ε, and the sunlight is AM1.5G. The sphere is far smaller than the wavelength, and a value for a range is a mean over photon energy.", "r²SCAN puts the filled d bands of Ag too high, so any transitions from them begin too low, in a true metal by some tenths of an eV.", "The lowest plasmon is taken as the first energy at which ε₁ rises through zero with an ε₂ under 2, or under 5 if that zero is sharp. The strongest peak of energy loss can lie far higher. Over 8 eV ε₁ often grazes zero, so the plasmon can be many eV wide, and another zero could have counted. Its energy hasn't been tested against measurement."], "caution": "The crystal's structure or ground state is in some doubt; see the notes after the results.", "structure": {"cell": {"a": 4.975, "c": 3.541}, "sites": [["Y", "1a", 0, 0, 0], ["Sc", "1c", 0.5, 0.5, 0], ["Ag", "2e", 0, 0.5, 0.5]], "relaxed_in": "r²SCAN", "starting_structure": "a calculated one from the Alexandria database"}, "values": {"unscreened_plasma_energy_of_free_electrons_eV": 4.9, "least_unscreened_plasma_energy_over_polarisations_eV": 4.78, "polarisation_of_plasmon_and_onset": "none, as they are those of the mean ε", "lowest_plasmon_eV": 11.27, "interband_onset_eV": null, "reflectance_percent": {"450 nm": 37, "550 nm": 38, "633 nm": 47, "650 nm": 50}, "permittivity_at_633_nm": {"ε1": -2.8, "ε2": 6.7}, "interband_ε2": {"0.5 eV": 72, "0.75 eV": 45, "1 eV": 14, "1.25 eV": 8.1, "1.5 eV": 7.8, "2 eV": 6.3, "3 eV": 7.3, "5 eV": 6.5}, "plasmonic_quality_−ε1/ε2_at_633_nm": 0.42, "colour_CIELAB": {"L*": 69, "a*": 6, "b*": 2, "C*": 6}, "sunlight_absorbed_by_an_opaque_piece_percent": 40, "daylight_through_a_10_nm_film_percent": 50, "width_of_hyperbolic_range_eV": 0.0, "absorption_of_a_small_sphere_in_water_um2_per_um3": {"400 to 700 nm": 29, "700 to 1350 nm": 9.1}, "mean_interband_ε2_from_800_to_2500_nm": 26}, "ground_state": {"method": "r²SCAN", "program": "dft", "energy_above_hull_meV_per_atom": 25, "magnetic_order": "none"}, "notes_on_the_results": {"notes": ["The free electrons' plasma energy is 4.90 eV (4.8 across c and 5.1 along c). The mean ε₁ first rises through zero at 2.27 eV, but with an ε₂ of 7.5 that is too damped to count as a plasmon. The lowest zero that is sharp, or has little loss, is the plasmon at 11.27 eV.", "Up to 8 eV, the mean ε₂ of the transitions between bands has local peaks of 7.9 at 2.7 eV and 8.1 at 5.7 eV. It is already over 1 at 0.3 eV, the lowest energy that is looked at, so no onset is given. A clear window, in which it stays under 1 just above the plasmon, is looked for only where the plasmon lies under 5 eV.", "Between 0.5 and 5 eV, a small sphere of it in water absorbs with its most prominent peak at 4.14 eV, where its cross-section for each volume is 57 μm² per μm³ and ε is −1.2 + 5.6i for the polarisation that absorbs most. The sphere's plasmon needs ε₁ near −3.5 and a small ε₂.", "From 2.61 eV to 3.08 eV, ε₁ is negative for one polarisation and positive for another, and that is the widest of several such stretches. But to count as hyperbolic it has to be larger in size than ε₂ in both, and no such range is 0.05 eV wide. Within that stretch it comes nearest at 2.84 eV, where ε is 0.77 + 7.6i across c and −0.53 + 7.9i along c.", "The remaining notes are on the crystal's structure and ground state.", "Another structure of this formula, one from Alexandria in space group P4/mmm too but with its atoms arranged differently, lies 17 meV per atom below the crystal."]}, "run_times": {"this_property": ["r²SCAN single point with independent-particle optics (4 atoms, 648 k-points, 324-point k-mesh for the optics, 67 bands, k·p interpolation between the k-points): 29 s on 4 vCPUs (Intel Xeon)."]}}